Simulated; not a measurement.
{"formula": "NiTi3S6", "space_group": "P-31c", "property": "plasma frequency and Fermi velocity", "method": {"name": "r²SCAN", "program": "The DFT code and BoltzTraP2 26.3.1", "known_error": "In our tests on 28 metals, its plasma frequencies missed the measured ones by 13% in the median and were mostly too high, most of all in the magnets Fe and FeSn, at 1.7 and 2.6 times the measured."}, "notes": ["BoltzTraP2 interpolated the bands from 213 irreducible k-points. The sums over the Fermi surface are at 300 K, without spin–orbit coupling. The plasma frequency is Drude's, unscreened. All electrons are taken to have one mean free path λ, which isn't calculated. Correlations that make electrons heavier are left out.", "These are the figures of the magnetic order that is given, and can change much with that order.", "The remaining notes are on the crystal's structure and ground state.", "Without a U, r²SCAN can turn an insulating sulfide or selenide with moments into a metal, as r²SCAN did GaV₄S₈ in our tests, though most such metals had no gap in HSE06 either.", "r²SCAN can give a metal moments that are too large, or that the real one lacks, and can choose the wrong order."], "structure": {"cell": {"a": 5.899, "c": 11.382}, "sites": [["Ni", "2c", "1/3", "2/3", 0.25], ["Ti", "2b", 0, 0, 0], ["Ti", "4f", "1/3", "2/3", 0.5069], ["S", "12i", 0.0063, 0.337, 0.1262]], "relaxed_in": "r²SCAN", "starting_structure": "a calculated one from the Materials Project"}, "values": {"plasma_frequency_eV": 1.98, "rms_fermi_velocity_1e5_m_per_s": 2.49, "resistivity_times_mean_free_path_1e-16_ohm_m2": 33.3, "lowest_plasma_frequency_eV": 1.77, "highest_plasma_frequency_eV": 2.07, "resistivity_times_mean_free_path_along_best_axis_1e-16_ohm_m2": 31.3, "resistivity_times_mean_free_path_along_worst_axis_1e-16_ohm_m2": 38.3, "spin_polarisation_of_current_percent": -28}, "ground_state": {"method": "r²SCAN", "program": "dft", "energy_above_hull_meV_per_atom": 0, "magnetic_order": "ferrimagnetic"}, "notes_on_the_results": {"notes": ["The plasma frequency is 2.07 eV in the ab plane and 1.77 along c, with a root mean square of 1.98.", "The resistivity times λ is 31.3 × 10⁻¹⁶ Ω m² in the ab plane and 38.3 along c, with a harmonic mean of 33.3.", "The mean plasma frequency is 1.18 eV for the majority spin and 1.58 eV for the minority spin, which add in squares. In these sums the two spins have 0.09 and 0.33 states per eV and atom, with root-mean-square velocities of 3.25 and 2.24 × 10⁵ m/s. With one relaxation time, the current's spin polarisation is 28%, in favour of the minority spin."]}, "run_times": {"this_property": ["r²SCAN single point with band energies, 5 runs (20 atoms, 324 k-points, spin-polarised): from 24 s (bands at 35 k-points) to 75 s (bands at 320 k-points) on 16 vCPUs (AMD EPYC), summing to 4.0 min.", "BoltzTraP2, band interpolation and Boltzmann transport, 3 runs (20 atoms, 16 bands): from 4 s (35 irreducible k-points) to 5 s (213 irreducible k-points) on 4 vCPUs (AMD EPYC), summing to 13 s.", "Together these used 65 vCPU-minutes."]}}